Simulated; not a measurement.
{"formula": "BaLaBi2S6", "space_group": "P2_1/c", "property": "surface energy and band edges", "of": {"face": "(0 1 1)", "termination": "S, with S at 0.48 Å beneath it as cut"}, "method": {"name": "r²SCAN+rVV10 on a slab, with HSE06 for the band edges that are marked so", "program": "dft", "known_error": "In our tests on ten faces, ionisation energies were on average 0.4 eV off in HSE06 and 0.8 in r²SCAN, and up to 1.1 and 1.7 too low (MgO), and seven faces' affinities 0.3 and 0.4 eV off on average, and up to 0.9 and 1.2; the surface energy is untested."}, "notes": ["The band edges are the crystal's own, and leave out the face's states in the gap.", "The cut isn't flat, but goes round some atoms.", "The slab is bare and stoichiometric. A learned potential (PET-OMat) chose its cut and starting positions, from which r²SCAN+rVV10 relaxed it, with its middle held. A reconstruction may have been missed.", "The remaining notes are on the crystal's structure and ground state.", "Without spin–orbit coupling, the gap in r²SCAN+rVV10 of a compound of Pb, Bi or Po can be far wider than the real one, as it is in PbTe and Bi₂Te₃.", "With spin–orbit coupling a gap in r²SCAN+rVV10 is usually too narrow, so it needn't be nearer the real one than the gap without."], "caution": "The crystal's structure or ground state is in some doubt; see the notes after the results.", "structure": {"cell": {"a": 4.195, "b": 14.813, "c": 16.474, "beta": 92.64}, "sites": [["Ba", "4e", 0.2454, 0.2116, 0.3301], ["La", "4e", 0.2045, 0.1265, 0.5938], ["Bi", "4e", 0.2387, 0.6265, 0.47], ["Bi", "4e", 0.2597, 0.5207, 0.7003], ["S", "4e", 0.1811, 0.5383, 0.2029], ["S", "4e", 0.205, 0.084, 0.9104], ["S", "4e", 0.2504, 0.1689, 0.1311], ["S", "4e", 0.266, 0.7086, 0.0201], ["S", "4e", 0.2759, 0.6731, 0.7812], ["S", "4e", 0.3411, 0.0123, 0.4495]], "relaxed_in": "r²SCAN+rVV10", "starting_structure": "a calculated one from the Materials Project", "slab": {"atoms": 80, "thickness_A": 22.0, "surface_cell": {"a": 4.2, "b": 22.15, "gamma": 88.0}}}, "values": {"surface_energy_J_per_m2": 0.68, "ionisation_energy_eV": 4.95, "electron_affinity_eV": 4.04, "ionisation_energy_hse06_eV": 5.23, "electron_affinity_hse06_eV": 3.89, "gap_at_face_eV": 0.42, "empty_surface_states_below_conduction_bottom_eV": 0.49, "tensile_surface_stress_averaged_over_directions_N_per_m": 0.3, "outer_atoms_move_out_from_slab_middle_A": {"S": -0.14}}, "ground_state": {"method": "r²SCAN+rVV10", "program": "dft", "energy_above_hull_meV_per_atom": 0, "magnetic_order": "none"}, "notes_on_the_results": {"notes": ["The cut breaks 6.5 Ba–S (3.26 to 3.34 Å) and 6.5 Bi–S (2.77 to 3.10 Å) bonds per nm², besides 4.3 Bi–S (3.27 Å) contacts, for the two new faces together.", "The values leave out spin–orbit coupling, which takes the crystal's gap from 0.91 to 0.61 eV, and can move both band edges.", "Another cut of this face gives 0.75 J/m².", "The remaining notes are on the crystal's structure and ground state.", "The ground state's band edges weren't searched for again with spin–orbit coupling, so its gap with that may be too wide."]}, "run_times": {"this_property": ["The learned potential PET-OMat, first guess at the structure, which DFT may not use (40 atoms): 14 s on 4 vCPUs (AMD EPYC).", "The learned potential PET-OMat, screening and relaxations of candidate slabs, 3 runs (at most 128 atoms): from 61 s (1 face) to 5.9 min (11 faces) on 16 vCPUs (AMD EPYC), summing to 8.5 min.", "r²SCAN+rVV10 single point, 20 runs: from 11 s (40 atoms, 4 k-points, cell with vacuum) to 7.6 min (80 atoms, 52 k-points, cell with vacuum) on 16 vCPUs, summing to 33 min.", "r²SCAN+rVV10 relaxation in a fixed cell, 10 runs (cell with vacuum): from 50 s (40 atoms, 6 k-points, 8 steps) to 4.6 min (80 atoms, 27 k-points, 7 steps) on 16 vCPUs, summing to 22 min.", "r²SCAN+rVV10 single point with band energies, 4 runs: from 12 s (40 atoms, 24 k-points, bands at 1 k-point) to 4.8 min (80 atoms, 14 k-points, bands at 26 k-points, cell with vacuum) on 16 vCPUs (Intel Xeon), summing to 12 min.", "HSE06 single point with band energies (40 atoms, 6 k-points, bands at 4 k-points): 38 s on 32 vCPUs (Intel Xeon).", "HSE06 single point, 4 runs (40 atoms, cell with vacuum): from 2.0 min (4 k-points) to 3.6 min (10 k-points) on 16 vCPUs (Intel Xeon), summing to 11 min.", "Together these used 23 vCPU-hours.", "These runs were for 5 cuts of its faces together."]}}